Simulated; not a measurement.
{"step": "NHNH* → 2 NH*", "face": "Ru(10-15)", "about": "Part of a network of reactions for the thermal atomic layer deposition of Ru on itself. The slab was cut from the crystal at rev-vdW-DF2's lattice (a = 2.711, c = 4.276 Å), and is 7.2 Å thick, with its lowest 50% of atoms held. It has narrow (0001) terraces, between steps of both close-packed sorts. In rev-vdW-DF2's tests of this slab with Cl, CO and an adatom, a finer k-mesh than the energies' moved an energy of adsorption by up to 0.01 eV (0.6%), a wider cell (where the site was the same) by 0.01 eV (0.6%), and more held layers by 0.13 eV (7.0%), where the percentages are of those energies' mean size.", "method": "Plane-wave PAW DFT in our DFT code. rev-vdW-DF2 made the structures and vibrations, from starts that learned potentials proposed, and r²SCAN+rVV10, optB88-vdW and RPBE are single points on those structures. optB88-vdW is close kin to rev-vdW-DF2, so their agreement shows little, and RPBE has no dispersion, so it binds large fragments too weakly. A star marks what is adsorbed. Each fragment is alone in its cell on a clean face, where a film that grows is crowded and rough. Energies are electronic, with no zero-point energy unless they say so. The slab is Ru80, with its lowest 40 atoms held, in a cell of 1.35 nm² by 22.5 Å, with a dipole correction. Its k-mesh is 2×2 shifted for structures and 3×3 for energies, which are extrapolated from a Gaussian smearing of 0.2 eV. Each energy had a search for lower electronic states. rev-vdW-DF2's also tested for a magnet, and the other methods have spin only where it found one. Wavenumbers are with the slab held still, so by the reduced mass the stretch of a bond to one of its atoms is too low, by up to about half where that atom is much the lighter. Reactants and products are each at their lowest found, and apart, from runs that aren't among those timed here. Free molecules and solids were relaxed in rev-vdW-DF2 too, in cells and meshes of their own, and each method has one cutoff for them and the slab. Atoms count as bonded within 1.22 times the sum of their covalent radii plus 0.1 Å, and hollows of different stacking aren't told apart.", "search": "The learned potential PET-MAD began 18 scans and 40 guesses with the bonds half made, and refined the lowest, which it also tried at 24 other places. Another learned potential climbed from 32 copies of the lowest tops. DFT tried 2 of the lowest paths, and a lower one may exist. Moves between sites and conformers are taken to be faster than the step. One calculator jumped between all these structures, which is the likely cause of any warning on its trajectory's energy.", "known_errors": ["Against 15 barriers of small molecules on Ru, Rh, Ir and NiAl, derived from measurements (three are those of functionals that match molecular beams, one of them RPBE), the mean absolute error was 0.41 eV (46% of the mean size) in rev-vdW-DF2, 0.50 (55%) in r²SCAN+rVV10, 0.35 (39%) in optB88-vdW and 0.16 (18%) in RPBE. On average rev-vdW-DF2 put the 7 from the gas 0.56 eV (77%) too low, the 5 splittings on the surface 0.29 eV (31%) too low and the 3 recombinations 0.28 eV (22%) too high. In rev-vdW-DF2, 29 differences between them of over 0.2 eV (0.87 on average) were 58% off, and 86% had the right sign. So rev-vdW-DF2 missed our pass mark (0.2 eV and 25%, with differences under 50% off and 85% right in sign). RPBE met it. Trends between faces are barely tested. No measured case had a halogen, a precursor or a large ligand, or was on Mo or a silicide.", "A random 162 steps were searched again on PET-MAD alone, about three times as hard and from another seed. In rev-vdW-DF2 its top was over 0.1 eV lower (about 14% of a typical barrier) in 24, and that much higher in 11. Only 10 of the lower ones were converged saddles that lead to the products, and those were at most 0.5 eV lower.", "As a test of the program alone, VASP made r²SCAN+rVV10 single points on the same structures for 1099 steps of smaller fragments without spin. Its barriers differed from our DFT code's by a mean 0.004 eV (0.6% of their mean size), and by at most 0.03."], "outcome": "The top is a saddle that was converged on DFT's forces, with a negative curvature along its mode. DFT relaxations from its two sides gave the structures before and after it. Those could stop at 0.05 eV/Å, so either may be a shelf and no true minimum.", "top_above_the_reactants_eV": {"rev-vdW-DF2": 0.66, "r²SCAN+rVV10": 0.74, "optB88-vdW": 0.62, "RPBE": 0.66, "range": "0.12 eV, 18% of their mean size (0.12 eV without RPBE)"}, "top_above_the_free_molecule_eV": {"rev-vdW-DF2": -2.53, "r²SCAN+rVV10": -2.75, "optB88-vdW": -2.45, "RPBE": -1.43, "range": "1.32 eV, 58% of their mean size (0.30 eV without RPBE)", "signs": "agree"}, "reaction_energy_eV": {"rev-vdW-DF2": -1.46, "r²SCAN+rVV10": -1.49, "optB88-vdW": -1.43, "RPBE": -1.58, "range": "0.15 eV, 10% of their mean size (0.06 eV without RPBE)", "signs": "agree"}, "rates": {"about": "By transition-state theory, at kT/h over the highest in free energy of the top and the two sides, with no tunnelling, diffusion or count of equivalent paths. Where two fragments meet, a constant is per site, and is to be multiplied by both coverages. The adsorbate's atoms vibrate harmonically on a rigid slab, with imaginary modes and those under 50 cm⁻¹ raised to that, which understates the entropy of what is loosely bound.", "°C": [200, 300, 400], "forward": {"rev-vdW-DF2_zero_point_change_to_the_top_eV": -0.11, "rev-vdW-DF2_prefactor_over_the_top_at_300_°C_per_s": "1.3e+13", "log10_rate_constant_per_s": {"rev-vdW-DF2": [7.2, 8.3, 9.1], "r²SCAN+rVV10": [6.3, 7.6, 8.5], "optB88-vdW": [7.6, 8.6, 9.4], "RPBE": [7.2, 8.3, 9.1], "range": [1.3, 1.0, 0.9], "range_without_RPBE": [1.3, 1.0, 0.9]}}, "backward": {"rev-vdW-DF2_zero_point_change_to_the_top_eV": -0.02, "rev-vdW-DF2_prefactor_over_the_top_at_300_°C_per_s": "7.3e+12", "log10_rate_constant_per_s": {"rev-vdW-DF2": [-9.5, -5.5, -2.8], "r²SCAN+rVV10": [-10.7, -6.6, -3.7], "optB88-vdW": [-8.8, -5.0, -2.3], "RPBE": [-10.8, -6.6, -3.7], "range": [2.0, 1.6, 1.4], "range_without_RPBE": [1.9, 1.6, 1.4]}}, "from_the_gas": {"about": "Of an ideal gas that is trapped at every collision, and then either leaves or takes this step, on 15 sites a nm².", "collisions_per_site_and_s_at_10_Pa": [15000.0, 13000.0, 12000.0], "log10_chance_per_collision": {"rev-vdW-DF2": [0.0, 0.0, 0.0], "r²SCAN+rVV10": [0.0, 0.0, 0.0], "optB88-vdW": [0.0, 0.0, 0.0], "RPBE": [0.0, 0.0, 0.0], "range": [0.0, 0.0, 0.0], "range_without_RPBE": [0.0, 0.0, 0.0]}}}, "in_rev-vdW-DF2": {"apart": {"NHNH*": "N to 2 Ru (×2)", "NH*": "N to 3 Ru"}, "along_the_path": {"before": {"eV_against_the_top_on_the_structures_mesh": -0.63, "parting_N1–N3_Å": 1.43, "bonded": "N to 2 Ru (×2)"}, "top": {"eV_against_the_top_on_the_structures_mesh": 0.0, "parting_N1–N3_Å": 1.99, "bonded": "N to 2 Ru (×2)"}, "after": {"eV_against_the_top_on_the_structures_mesh": -1.88, "parting_N1–N3_Å": 5.42, "bonded": "N to 4 Ru (×2)"}}, "at_the_top": {"bonds_to_the_slab_Å": {"N1–Ru(s)": [1.96, 2.01], "N3–Ru(s)": [1.96, 2.01]}, "own_bonds_Å": {"N1–H2": 1.03, "N3–H4": 1.03}, "bader_charge_e": -0.9, "bader_charges_e": {"N1": -0.83, "H2": 0.38, "N3": -0.83, "H4": 0.38}, "work_function_eV": {"clean": 4.87, "with_it": 4.6}, "d_band_centre_of_the_bonded_atoms_when_clean_eV": -1.42, "largest_move_of_a_slab_atom_Å": 0.11, "wavenumbers_cm-1": "444i 238 385 412 512 556 682 706 708 746 3337 3339", "structure_Å": "N1 0.00 0.00 0.52; H2 -0.46 -0.27 1.40; N3 -0.21 1.98 0.52; H4 -0.72 2.15 1.40; Ru(s) -0.47 -0.42 -1.39; Ru(s) 1.84 -0.15 -0.15; Ru(s) -0.77 2.28 -1.39; Ru(s) 1.55 2.52 -0.15"}}, "notes": ["No barrier was sought between the gas and its adsorbed state."], "run_times": ["a search for a fragment's poses with the learned potential PET-MAD (84 atoms): 244 s on 16 vCPUs (Intel Xeon).", "a search for a step's saddles with the learned potential PET-MAD (84 atoms): 651 s on 16 vCPUs (Intel Xeon).", "rev-vdW-DF2 search for a saddle and its ends in our DFT code, with the learned potential PET-MAD choosing the steps (84 atoms): 1,191 s on 16 vCPUs (Intel Xeon).", "rev-vdW-DF2 relaxation of a slab in our DFT code (80 atoms): 45 s on 16 vCPUs (AMD EPYC).", "rev-vdW-DF2 single point on a slab in our DFT code, with a search for lower electronic states, 3 runs (80 to 84 atoms): 29 to 590 s each on 16 vCPUs (AMD EPYC, Intel Xeon).", "r²SCAN+rVV10 single point on a slab in our DFT code, with a search for lower electronic states, 2 runs (80 to 84 atoms): 156 to 277 s each on 16 vCPUs (AMD EPYC).", "optB88-vdW single point on a slab in our DFT code, with a search for lower electronic states, 2 runs (80 to 84 atoms): 54 to 88 s each on 16 vCPUs (AMD EPYC).", "RPBE single point on a slab in our DFT code, with a search for lower electronic states, 2 runs (80 to 84 atoms): 37 to 47 s each on 16 vCPUs (AMD EPYC).", "searches for saddles and their ends with a learned potential, and not DFT (84 atoms): 14 s on one shared H100.", "rev-vdW-DF2 force constants of an adsorbate by finite differences in our DFT code (84 atoms): 653 s on 16 vCPUs (AMD EPYC)."]}